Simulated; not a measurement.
{"formula": "TiGeTe4", "space_group": "Cmc2_1", "property": "orbital make-up of the electronic states", "method": {"name": "r²SCAN+rVV10, with Löwdin's projections of the states", "program": "our DFT code", "known_error": "In our tests on 61 crystals, our DFT code and VASP agreed within 0.05 eV on a centre and 1 point on a share nine times in ten, but another choice of orbitals often changes a share by 10 to 60% of itself, and typically moves a centre by 0.1 eV, or by 0.3 for an early metal's d and 0.7 for a metal's p."}, "notes": ["Our DFT code projects the states on free atoms' orbitals, made orthogonal by Löwdin's method, and our own script averages over energy, so counts and shares are approximate.", "A shell's centre is the mean energy of the middle 80% of its filled states, over all its element's atoms, and its marks are the means around their 10% and 90% points. Its count includes its share of the bonds, so a formally empty shell has one too.", "Energies are from the valence-band top, and states are counted down to −17 eV. A shell may have gaps between its marks, so its centre is a mean and needn't be a level. Weight in a distant band can pull a mark far out, and the centre too.", "The shares of the highest filled and the lowest empty state are means over any states that are degenerate with them. Those within 0.3 eV can differ, since a flatter band nearby can outweigh that state.", "The rest of the states lies in shells that aren't named, such as most elements' outer s, or in no orbital, as between the atoms. Most metals' empty p shells aren't projected on, so their neighbours' counts and shares take in part of that weight.", "These states are calculated without spin–orbit coupling, which would split Te 5p."], "caution": "The crystal's structure or ground state is in some doubt; see the notes after the results.", "values": {"filled_shells": {"Ti 3d": {"electrons_per_atom": 2.9, "centre_eV": -1.99, "lower_mark_eV": -5.5, "upper_mark_eV": -0.7}, "Ge 4s": {"electrons_per_atom": 1.6, "centre_eV": -8.3, "lower_mark_eV": -12.6, "upper_mark_eV": -2.8}, "Ge 4p": {"electrons_per_atom": 2.5, "centre_eV": null, "lower_mark_eV": null, "upper_mark_eV": -1.3}, "Te 5s": {"electrons_per_atom": 1.8, "centre_eV": -11.32, "lower_mark_eV": -13.3, "upper_mark_eV": -6.9}, "Te 5p": {"electrons_per_atom": 4.2, "centre_eV": -2.97, "lower_mark_eV": -5.9, "upper_mark_eV": -1.0}}, "shares_within_0.3_eV_of_the_valence_band_top_percent": {"Te 5p": 56, "Ti 3d": 32, "Ge 4p": 8, "Ge 4s": 2, "Te 5s": 1, "the rest": 2}, "shares_within_0.3_eV_of_the_conduction_band_bottom_percent": {"Ti 3d": 66, "Te 5p": 23, "Ge 4p": 4, "Te 5s": 2, "Ge 4s": 1, "the rest": 5}, "shares_of_the_highest_filled_state_percent": {"Ti 3d": 47, "Te 5p": 36, "Ge 4p": 12, "Te 5s": 2, "Ge 4s": 1, "the rest": 2}, "shares_of_the_lowest_empty_state_percent": {"Ti 3d": 65, "Te 5p": 24, "Te 5s": 3, "Ge 4p": 2, "Ge 4s": 2, "the rest": 5}}, "structure": {"cell": {"a": 3.906, "b": 16.006, "c": 10.859}, "sites": [["Ti", "4a", 0, 0.1544, 0], ["Ge", "4a", 0, 0.2696, 0.1838], ["Te", "4a", 0, 0.1206, 0.7272], ["Te", "4a", 0, 0.2254, 0.4241], ["Te", "4a", 0, 0.3952, 0.6853], ["Te", "4a", 0, 0.4754, 0.4659]], "relaxed_in": "r²SCAN+rVV10", "starting_structure": "a calculated one, made by putting other elements into a structure from the Materials Project or the Crystallography Open Database and relaxing it with the learned potential PET-OMat"}, "ground_state": {"method": "r²SCAN+rVV10", "program": "our DFT code", "energy_above_hull_meV_per_atom": 8, "magnetic_order": "none"}, "notes_on_the_results": {"notes": ["Part of Ge 4p lies far down, among the s bands, which pull its lower mark down to −11.3 eV, and can pull its centre too, which comes out at −4.21 eV, so neither is given as a value.", "The remaining notes are on the crystal's structure and ground state.", "In r²SCAN+rVV10, a gap as narrow as this crystal's is often half the real one, or less."]}, "run_times": {"this_property": ["Our DFT code, r²SCAN+rVV10 single point with density of states (12 atoms, 192 k-points, 1,125-point k-mesh for the density of states): 81 s on 16 vCPUs (AMD EPYC)."]}}